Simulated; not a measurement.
{"formula": "La2Rh3ZnSn4", "space_group": "P-4m2", "property": "electric field gradients and quadrupole couplings", "method": {"name": "r²SCAN", "program": "dft", "known_error": "In our tests on 74 crystals, 83 quadrupole couplings of various elements lay typically 10% from the measured ones, and within 25% four times in five, though small ones can be far off."}, "notes": ["The gradients are for atoms at rest. Vzz is the tensor's principal value of largest size. A coupling is the size of eQVzz/h, for the isotope's tabulated quadrupole moment Q (Stone, IAEA, INDC(NDS)-0833, 2021). A site's number counts its element's sites in the structure's order.", "Spin–orbit coupling is left out, which can move the gradients at and beside Sn. In our tests it moved some heavy elements' by next to nothing, and Bi's in Bi₂Se₃ by over half."], "values": {"sites": {"La": {"Vzz_1e21_V_per_m2": 5.67, "asymmetry": 0.72, "Vzz_axis": "along c", "isotope": "139La", "quadrupole_coupling_size_MHz": 28.2, "highest_NQR_line_MHz": 5.71}, "Rh1": {"Vzz_1e21_V_per_m2": 0.68, "asymmetry": 0.0}, "Rh2": {"Vzz_1e21_V_per_m2": 0.94, "asymmetry": 0.75}, "Zn": {"Vzz_1e21_V_per_m2": -1.53, "asymmetry": 0.0, "isotope": "67Zn", "quadrupole_coupling_size_MHz": 4.52, "highest_NQR_line_MHz": 1.36}, "Sn1": {"Vzz_1e21_V_per_m2": -7.51, "asymmetry": 0.0}, "Sn2": {"Vzz_1e21_V_per_m2": -7.29, "asymmetry": 0.0}, "Sn3": {"Vzz_1e21_V_per_m2": 5.08, "asymmetry": 0.3}}}, "structure": {"cell": {"a": 4.563, "c": 10.659}, "sites": [["La", "2g", 0, 0.5, 0.2476], ["Rh", "1a", 0, 0, 0], ["Rh", "2g", 0, 0.5, 0.6253], ["Zn", "1b", 0.5, 0.5, 0], ["Sn", "1c", 0.5, 0.5, 0.5], ["Sn", "1d", 0, 0, 0.5], ["Sn", "2g", 0, 0.5, 0.8676]], "relaxed_in": "r²SCAN", "starting_structure": "a calculated one from the Alexandria database"}, "ground_state": {"method": "r²SCAN", "program": "dft", "energy_above_hull_meV_per_atom": 45, "magnetic_order": "none"}, "notes_on_the_results": {"notes": ["At Rh1, Rh2, Zn, Sn1, Sn2 and Sn3, a coarser mesh of k-points may change the gradient by up to a quarter, or by 0.04 × 10²¹ V/m² where it is small."]}, "run_times": {"this_property": ["r²SCAN single point with electric field gradients (10 atoms, 1,800 k-points): 36 s on 16 vCPUs (Intel Xeon).", "r²SCAN single point with electric field gradients (10 atoms, 784 k-points): 35 s on 4 vCPUs (AMD EPYC).", "Together these used 12 vCPU-minutes."]}}